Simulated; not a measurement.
{"material": "amorphous SiO₂/largely crystalline HfO₂ with an oxide layer of 75% P and 25% Ba", "family": "dipole layers between amorphous silica and largely crystalline hafnia", "design": {"dopant": "P", "codopant": "Ba", "share": 25}, "added_cations_1e14_per_cm2": {"Ba": 1.81, "P": 5.44}, "method": "Learned potentials made this structure. NEP89 quenched the two films, and PET-MAD relaxed them, and then, with every mass set to 25 u, melted the middle of the stack at 5000 K, held it at 3200 K for 4.5 ps, cooled it to 1400 K in 9 ps and then to 100 K, and relaxed it. r²SCAN at 500 eV (PAW, Γ point, dipole correction) then relaxed it for up to 12 steps, towards 0.12 eV/Å. Atoms tagged 0 stayed where the potentials put them, and those tagged 2 moved as one body. The undoped stacks' and crystalline oxides' values were calculated beforehand in the DFT code, with the same PAW files. A threshold shift is the vacuum step of a blank, which is the same stack with a layer of HfO₂, less this stack's. In trials with P alone, no chain of bonds joined the silica to the hafnia in 3 of 16 cells. The shift of such a cell is that of two separate faces with the oxide between them, and not of a bonded gate stack.", "check_against_measurements": "This method missed its check: for six elements, differences between mean shifts were 0.32 V off, where 0.25 was allowed and predicting no change gives 0.44. That supports a large change's direction, and not its size. The other quantities are unchecked. No measured shift was compared for Ba. No measured shift was compared for P.", "limits": "There is no silicon channel, gate metal or fixed charge, and the layer was put at the interface by hand. The potentials have no explicit long-range electrostatics. PET-MAD's energies favour large dipoles more than r²SCAN's do, so it probably exaggerates differences between layers. The slab's free faces can set its gap. The melt's height is fixed by an assumed volume for each oxide, which the added thickness mostly repeats.", "note": "This is one small glass. Its step scatters from glass to glass by 0.6 to 1.2 V, depending on the layer, so only the mean of many is a prediction. A state's shares are as the DFT code divides it among the atoms, and another division would give other shares.", "zero_of_the_shifts": "The blank only adds HfO₂ to HfO₂, which should shift nothing, yet its vacuum step lies 0.26 ± 0.05 V from that of the stack with no layer, for an unknown cause. So the zero of these shifts is unsure by about that much, and those from the blank were mostly more negative than the measured ones.", "threshold_shift_of_all_cells_V": {"mean": -0.817, "standard_error": 0.097, "cells": 127, "mean_from_the_stack_with_no_layer": -0.553}, "r2SCAN": {"vacuum_step_hafnia_less_silica_eV": -2.942, "slab_gap_eV": 2.743, "highest_filled_state_shares": {"Si": 0.04, "O": 0.91, "Hf": 0.0, "P": 0.01, "Ba": 0.04}, "lowest_empty_state_shares": {"Si": 0.0, "O": 0.39, "Hf": 0.61, "P": 0.0, "Ba": 0.0}, "threshold_shift_V": 1.163, "largest_force_left_eV_per_angstrom": 0.109, "dopants": {"Ba": {"effective_coordination_number": 5.23, "oxygen_bond_angstrom": 2.643, "share_of_its_oxygens_on_Si": 0.31, "share_of_its_oxygens_on_Hf": 0.46}, "P": {"effective_coordination_number": 3.8, "oxygen_bond_angstrom": 1.533, "share_of_its_oxygens_on_Si": 0.09, "share_of_its_oxygens_on_Hf": 0.59}}, "Si_O_Si_bridges": 46, "oxygens_on_one_Si": 4, "O_O_bonds": 0}, "structure_from_the_learned_potentials": {"cell_angstrom": [10.5, 10.5, 30.0], "elements": "Si O O Si O O O O O O O O O O Si O O O O Si O Si O Si O O O Si O O Si O Si Si O O O O O Si O O Si Si Si Si Si O O O O O O Si Si O O O Si Si Si Si O O O O O O Si Si O O O O O Hf O O Hf Hf O O O Hf Hf O Hf O Hf O O Hf O O O O O O O O O O Hf Hf O Hf O Hf Hf Hf O O Hf O O O O O O O O Hf O O O O O O Hf O O Hf O Hf Hf O Hf O Hf Hf Hf O O O O P O O O P Ba O O Ba O O O P O P O O P P O O O O O", "tags": "0110000011001011011111110101001001100110111010111110011011000011000001101222211212122212221112222212212111211111211122111211212112221111222121221111111111111111111111111", "positions_angstrom": [[5.218, 5.362, 7.875], [1.606, 5.536, 8.425], [8.12, 3.776, 9.274], [4.324, 3.213, 5.986], [1.137, 1.319, 5.802], [6.629, 0.207, 6.005], [0.399, 10.289, 7.956], [4.559, 6.758, 7.316], [2.822, 3.764, 9.933], [2.149, 4.137, 15.987], [2.836, 3.386, 5.345], [2.194, 7.564, 6.532], [1.012, 8.121, 9.607], [7.838, 1.337, 8.122], [1.643, 3.935, 8.858], [10.028, 5.967, 9.899], [4.456, 1.588, 6.115], [9.21, 9.289, 9.805], [5.442, 7.035, 12.163], [8.992, 1.324, 12.167], [4.881, 5.43, 9.476], [4.518, 9.738, 9.311], [4.267, 0.382, 10.471], [6.581, 2.9, 13.374], [0.028, 6.51, 5.384], [8.179, 10.444, 11.965], [10.154, 7.907, 7.537], [1.105, 6.513, 9.684], [5.563, 3.87, 5.11], [4.366, 4.037, 7.409], [0.587, 9.902, 13.134], [4.326, 9.26, 6.164], [7.028, 4.199, 5.812], [9.486, 4.675, 8.987], [10.153, 8.812, 12.308], [3.38, 8.829, 8.528], [7.637, 2.713, 6.02], [5.506, 8.599, 9.95], [5.48, 1.851, 12.691], [1.472, 2.885, 6.081], [4.145, 4.787, 11.913], [7.657, 8.008, 11.453], [6.068, 8.342, 11.47], [0.607, 7.782, 6.214], [3.585, 5.103, 10.466], [0.201, 0.11, 6.335], [8.849, 9.084, 11.398], [6.326, 4.48, 13.119], [10.344, 0.888, 12.941], [8.067, 2.409, 12.96], [5.755, 9.825, 12.142], [1.792, 2.91, 7.672], [9.182, 0.542, 6.024], [5.086, 5.621, 12.936], [7.928, 2.132, 9.569], [9.522, 5.233, 7.434], [6.583, 1.632, 10.385], [2.093, 9.928, 12.754], [10.381, 8.952, 8.77], [7.81, 1.194, 6.52], [5.103, 0.162, 6.557], [3.623, 8.076, 7.103], [0.146, 3.6, 9.352], [9.149, 1.82, 10.611], [5.194, 0.178, 8.164], [0.514, 9.245, 5.5], [6.644, 5.122, 7.107], [0.252, 3.848, 5.608], [9.777, 5.136, 5.846], [5.568, 0.81, 11.4], [2.235, 8.87, 16.544], [8.309, 4.967, 5.124], [1.396, 7.076, 18.667], [5.409, 8.51, 23.065], [5.41, 5.791, 22.88], [1.912, 7.046, 24.462], [1.911, 5.792, 22.88], [4.525, 9.402, 17.336], [8.767, 5.959, 20.816], [5.407, 1.79, 24.454], [2.247, 2.352, 20.146], [3.657, 0.497, 24.818], [3.711, 10.258, 21.116], [7.158, 9.628, 23.351], [0.159, 4.383, 23.368], [1.906, 3.265, 23.072], [10.473, 8.535, 19.218], [7.156, 2.937, 24.888], [8.906, 1.79, 24.456], [8.909, 3.268, 23.075], [3.501, 6.504, 17.347], [1.754, 6.077, 20.687], [1.996, 4.739, 19.099], [7.158, 8.192, 24.884], [1.902, 0.542, 22.867], [8.913, 5.796, 22.887], [8.906, 0.543, 22.868], [1.911, 8.512, 23.064], [10.335, 8.865, 17.178], [0.157, 2.937, 24.89], [5.407, 0.539, 22.866], [8.717, 2.167, 16.162], [3.659, 4.38, 23.361], [1.81, 0.462, 20.703], [0.192, 4.543, 21.041], [5.307, 6.341, 20.718], [3.66, 8.194, 24.883], [1.704, 5.821, 16.95], [3.684, 3.64, 19.528], [0.469, 3.284, 19.288], [0.02, 7.157, 20.871], [5.42, 7.891, 18.961], [5.41, 7.044, 24.463], [7.151, 7.037, 20.878], [6.067, 10.352, 18.969], [3.625, 4.81, 21.231], [7.156, 0.496, 24.823], [3.662, 5.749, 24.835], [7.112, 9.845, 21.346], [5.095, 2.374, 20.14], [2.78, 1.69, 15.699], [3.66, 9.628, 23.347], [7.251, 4.478, 21.228], [3.447, 7.252, 20.374], [7.16, 5.749, 24.841], [1.798, 9.606, 19.219], [8.91, 8.515, 23.073], [0.175, 9.807, 21.236], [6.851, 3.345, 19.545], [5.409, 3.264, 23.069], [0.167, 5.749, 24.844], [1.906, 1.79, 24.455], [5.423, 4.904, 19.274], [5.594, 0.529, 20.794], [8.859, 0.327, 20.741], [7.465, 1.748, 20.473], [0.161, 9.63, 23.349], [0.154, 0.495, 24.824], [8.912, 7.047, 24.469], [3.198, 8.184, 18.387], [7.159, 4.382, 23.366], [10.346, 1.619, 20.13], [3.657, 2.938, 24.884], [0.164, 8.193, 24.883], [8.708, 4.339, 19.106], [7.149, 9.631, 15.685], [7.023, 8.852, 17.184], [0.763, 7.069, 15.71], [2.392, 6.234, 10.664], [5.817, 9.131, 18.114], [5.521, 5.232, 16.31], [9.117, 6.688, 18.774], [6.615, 0.615, 16.203], [3.802, 10.177, 14.492], [10.43, 4.844, 17.595], [0.546, 9.431, 14.776], [6.053, 9.016, 14.903], [7.265, 2.077, 16.254], [8.523, 9.694, 15.228], [2.461, 2.761, 16.655], [3.701, 3.119, 17.572], [4.456, 5.946, 14.329], [0.806, 8.606, 16.035], [9.029, 5.402, 17.909], [8.855, 9.586, 19.286], [6.448, 2.772, 15.049], [1.277, 2.453, 17.618], [6.679, 2.75, 17.547], [8.05, 5.442, 16.824]]}, "structure_after_r2SCAN": {"cell_angstrom": [10.5, 10.5, 30.0], "elements": "Si O O Si O O O O O O O O O O Si O O O O Si O Si O Si O O O Si O O Si O Si Si O O O O O Si O O Si Si Si Si Si O O O O O O Si Si O O O Si Si Si Si O O O O O O Si Si O O O O O Hf O O Hf Hf O O O Hf Hf O Hf O Hf O O Hf O O O O O O O O O O Hf Hf O Hf O Hf Hf Hf O O Hf O O O O O O O O Hf O O O O O O Hf O O Hf O Hf Hf O Hf O Hf Hf Hf O O O O P O O O P Ba O O Ba O O O P O P O O P P O O O O O", "tags": "0110000011001011011111110101001001100110111010111110011011000011000001101222211212122212221112222212212111211111211122111211212112221111222121221111111111111111111111111", "positions_angstrom": [[5.218, 5.362, 7.875], [1.605, 5.544, 8.427], [8.119, 3.793, 9.278], [4.324, 3.213, 5.986], [1.137, 1.319, 5.802], [6.629, 0.207, 6.005], [0.399, 10.289, 7.956], [4.559, 6.758, 7.316], [2.825, 3.76, 9.919], [2.177, 4.164, 15.841], [2.836, 3.386, 5.345], [2.194, 7.564, 6.532], [1.006, 8.124, 9.615], [7.838, 1.337, 8.122], [1.641, 3.94, 8.85], [10.027, 5.976, 9.904], [4.456, 1.588, 6.115], [9.178, 9.28, 9.773], [5.441, 7.03, 12.096], [9.046, 1.347, 12.086], [4.887, 5.431, 9.476], [4.519, 9.741, 9.301], [4.283, 0.391, 10.467], [6.651, 2.923, 13.299], [0.028, 6.51, 5.384], [8.209, 10.472, 11.952], [10.154, 7.907, 7.537], [1.104, 6.515, 9.689], [5.563, 3.87, 5.11], [4.366, 4.037, 7.409], [0.65, 9.935, 12.992], [4.326, 9.26, 6.164], [7.028, 4.199, 5.812], [9.488, 4.688, 8.984], [10.183, 8.832, 12.239], [3.38, 8.829, 8.528], [7.637, 2.713, 6.02], [5.542, 8.619, 9.922], [5.542, 1.855, 12.675], [1.472, 2.885, 6.081], [4.15, 4.752, 11.891], [7.67, 8.024, 11.477], [6.082, 8.349, 11.441], [0.607, 7.782, 6.214], [3.584, 5.099, 10.448], [0.201, 0.11, 6.335], [8.853, 9.102, 11.369], [6.336, 4.5, 13.101], [10.419, 0.92, 12.823], [8.141, 2.463, 12.87], [5.782, 9.834, 12.122], [1.792, 2.91, 7.672], [9.182, 0.542, 6.024], [5.079, 5.631, 12.876], [7.937, 2.149, 9.536], [9.522, 5.233, 7.434], [6.605, 1.649, 10.373], [2.152, 9.911, 12.597], [10.381, 8.952, 8.77], [7.81, 1.194, 6.52], [5.103, 0.162, 6.557], [3.623, 8.076, 7.103], [0.147, 3.614, 9.357], [9.184, 1.799, 10.528], [5.194, 0.178, 8.164], [0.514, 9.245, 5.5], [6.644, 5.122, 7.107], [0.252, 3.848, 5.608], [9.777, 5.136, 5.846], [5.597, 0.818, 11.368], [2.267, 8.889, 16.407], [8.309, 4.967, 5.124], [1.401, 7.119, 18.508], [5.394, 8.608, 22.889], [5.395, 5.889, 22.705], [1.897, 7.144, 24.286], [1.896, 5.89, 22.705], [4.553, 9.427, 17.169], [8.767, 6.024, 20.627], [5.392, 1.888, 24.278], [2.23, 2.422, 19.998], [3.642, 0.595, 24.643], [3.695, 10.321, 20.952], [7.143, 9.726, 23.175], [0.144, 4.481, 23.192], [1.891, 3.363, 22.896], [10.468, 8.594, 19.023], [7.14, 3.035, 24.712], [8.891, 1.888, 24.281], [8.893, 3.366, 22.9], [3.512, 6.53, 17.214], [1.745, 6.14, 20.496], [1.999, 4.789, 18.912], [7.143, 8.29, 24.709], [1.887, 0.64, 22.692], [8.898, 5.894, 22.711], [8.89, 0.641, 22.692], [1.896, 8.61, 22.888], [10.367, 8.917, 17.01], [0.141, 3.035, 24.714], [5.392, 0.637, 22.691], [8.792, 2.086, 16.17], [3.643, 4.478, 23.185], [1.792, 0.522, 20.517], [0.184, 4.61, 20.865], [5.309, 6.39, 20.536], [3.645, 8.292, 24.707], [1.722, 5.854, 16.779], [3.68, 3.689, 19.36], [0.467, 3.331, 19.098], [0.011, 7.225, 20.701], [5.418, 7.944, 18.832], [5.394, 7.142, 24.288], [7.153, 7.094, 20.699], [6.06, 10.404, 18.8], [3.613, 4.873, 21.06], [7.14, 0.594, 24.648], [3.647, 5.847, 24.66], [7.103, 9.914, 21.176], [5.084, 2.439, 20.0], [2.782, 1.703, 15.536], [3.644, 9.726, 23.171], [7.233, 4.554, 21.064], [3.44, 7.306, 20.224], [7.145, 5.847, 24.665], [1.795, 9.655, 19.055], [8.895, 8.613, 22.897], [0.163, 9.883, 21.075], [6.843, 3.398, 19.39], [5.394, 3.362, 22.893], [0.152, 5.848, 24.668], [1.89, 1.888, 24.279], [5.413, 4.95, 19.094], [5.58, 0.588, 20.614], [8.851, 0.39, 20.557], [7.45, 1.81, 20.326], [0.145, 9.728, 23.173], [0.139, 0.593, 24.648], [8.897, 7.145, 24.293], [3.21, 8.224, 18.219], [7.143, 4.48, 23.19], [10.344, 1.654, 19.909], [3.641, 3.036, 24.709], [0.148, 8.291, 24.707], [8.681, 4.412, 18.934], [7.188, 9.591, 15.547], [7.051, 8.856, 17.071], [0.786, 7.117, 15.548], [2.392, 6.228, 10.668], [5.832, 9.163, 17.963], [5.532, 5.187, 16.151], [9.124, 6.745, 18.584], [6.656, 0.592, 16.032], [3.835, 10.152, 14.352], [10.428, 4.892, 17.43], [0.62, 9.506, 14.645], [6.086, 8.958, 14.791], [7.335, 2.035, 16.17], [8.565, 9.628, 15.101], [2.477, 2.779, 16.49], [3.715, 3.117, 17.42], [4.424, 5.985, 14.255], [0.843, 8.648, 15.876], [9.028, 5.454, 17.733], [8.853, 9.65, 19.108], [6.585, 2.791, 14.977], [1.291, 2.492, 17.459], [6.709, 2.709, 17.444], [8.056, 5.48, 16.641]]}, "run_times": ["melt and quench of 2 cells with the learned potential PET-MAD, 64 runs (169 atoms): 2,009 to 7,471 s each on 4 vCPUs (AMD EPYC, Intel Xeon).", "r²SCAN relaxation, 128 runs (169 atoms): 152 to 1,384 s each on 16 vCPUs (AMD EPYC, Intel Xeon).", "HSE06 single point, 4 runs (169 atoms): 619 to 763 s each on 16 vCPUs (AMD EPYC)."]}